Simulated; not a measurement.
{"formula": "VS2F5", "space_group": "P1", "property": "band gap", "method": {"name": "HSE06, without phonons or spin–orbit coupling", "program": "dft", "known_error": "In our tests on 44 magnetic insulators of 3d metals, HSE06 missed the measured gap, mostly an edge of absorption, by 0.7 eV on average, and was usually too wide."}, "notes": ["Whether the gap is direct is judged in the zone of the magnetic cell, which is 4 times as large as the crystal's primitive cell and folds its bands.", "HSE06 can hold up moments and open a false gap in a compound that is really a metal, as many with one d electron or a mixed valence are.", "The remaining notes are on the crystal's structure and ground state.", "r²SCAN+U+rVV10 can choose the wrong magnetic order, or give one to a crystal that really has none.", "A U can give moments to a compound with one d electron that really has none, as it does the metal SrVO₃, and VO₂, whose ions really pair."], "caution": "The crystal's structure or ground state is in some doubt; see the notes after the results.", "structure": {"cell": {"a": 3.857, "b": 5.952, "c": 6.186, "alpha": 71.76, "beta": 74.06, "gamma": 75.18}, "sites": [["V", "1a", 0, 0, 0], ["S", "1a", 0.5135, 0.4983, 0.5061], ["S", "1a", 0.7648, 0.6682, 0.5996], ["F", "1a", 0.1111, 0.6864, 0.0672], ["F", "1a", 0.1152, 0.0607, 0.6925], ["F", "1a", 0.5009, 0.9978, 0.0088], ["F", "1a", 0.8513, 0.9341, 0.3677], ["F", "1a", 0.8778, 0.2956, 0.0249]], "relaxed_in": "r²SCAN+U+rVV10 (U = 1 eV on V)", "starting_structure": "a calculated one from the Alexandria database"}, "values": {"band_gap_eV": 0.85, "gap_type": "indirect", "least_direct_gap_eV": 0.95, "sizes_of_the_largest_moments_within_atomic_spheres_μB": {"V": 0.75, "S": 0.12}}, "ground_state": {"method": "r²SCAN+U+rVV10", "program": "dft", "energy_above_hull_meV_per_atom": 137, "band_gap_eV": 0.0, "magnetic_order": "antiferromagnetic"}, "notes_on_the_results": {"notes": ["The structure was relaxed as a metal's, since r²SCAN+U+rVV10 leaves it no gap.", "The remaining notes are on the crystal's structure and ground state.", "The crystal comes out as a metal with its U, which suits insulators: a U favours moments, and an order of charges or orbitals that would open a gap can be missed."]}, "run_times": {"this_property": ["HSE06 single point with band energies, 3 runs (32 atoms, 36 k-points, spin-polarised): from 2.2 min (bands at 9 k-points) to 2.3 min (bands at 7 k-points) on 32 vCPUs (AMD EPYC), summing to 6.7 min.", "PBEsol+U single point, 2 runs (32 atoms, 6 k-points, spin-polarised): 12 to 13 s each on 4 vCPUs (AMD EPYC).", "PBEsol+U search for the lowest filling of the orbitals (32 atoms, 6 k-points, spin-polarised, light settings): 98 s on 4 vCPUs (AMD EPYC).", "Together these used 3.7 vCPU-hours."]}}